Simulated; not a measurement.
{"formula": "CaYAuTe3", "space_group": "P2_1/m", "property": "effective masses", "method": {"name": "r²SCAN+rVV10 without spin–orbit coupling or phonons, as the bare bands' conductivity masses, averaged over each edge's carriers at 300 K", "program": "The DFT code and BoltzTraP2 26.3.1", "known_error": "In our tests against HSE06 with spin–orbit coupling, r²SCAN's mean masses were 8% off for the electrons of 12 semiconductors and 13% off for the holes of nine, which were mostly too light."}, "notes": ["A carrier's mass is the harmonic mean over directions.", "The distance to the next band is the least at one k-point, among the states within 0.1 eV of the edge.", "Spin–orbit coupling on its heavy atoms can change the masses markedly.", "Coordinates of k are in the reciprocal axes of the conventional cell.", "The remaining notes are on the crystal's structure and ground state.", "Without spin–orbit coupling, a narrow gap in r²SCAN+rVV10 of a compound of Sb, Te, Hg or Tl can be too wide as well as too narrow."], "values": {"electron_mass_mₑ": 0.35, "electron_masses_by_direction_mₑ": {"at 6° from a": 0.2, "along b": 0.3, "at 6° from the normal to the ab plane": 2.9}, "electron_density_of_states_mass_mₑ": 0.59, "effective_density_of_conduction_states_at_300_K_per_cm3": 1.1e+19, "conduction_bottom_at": "zone-boundary point k = (0, 0, 0.5)", "distance_to_the_next_conduction_band_eV": 0.26, "hole_mass_mₑ": 0.34, "hole_masses_by_direction_mₑ": {"along b": 0.13, "at 3° from the normal to the bc plane": 0.98, "at 3° from c": 2.8}, "hole_density_of_states_mass_mₑ": 0.63, "effective_density_of_valence_states_at_300_K_per_cm3": 1.3e+19, "valence_top_at": "Γ", "distance_to_the_next_valence_band_eV": 0.34}, "structure": {"cell": {"a": 8.352, "b": 4.255, "c": 10.148, "beta": 103.1}, "sites": [["Ca", "2e", 0.209, 0.25, 0.2808], ["Y", "2e", 0.6814, 0.25, 0.1737], ["Au", "2e", 0.0927, 0.25, 0.586], ["Te", "2e", 0.0659, 0.25, 0.8524], ["Te", "2e", 0.5881, 0.25, 0.8557], ["Te", "2e", 0.7128, 0.25, 0.4776]], "relaxed_in": "r²SCAN+rVV10", "starting_structure": "a calculated one from the Open Quantum Materials Database"}, "ground_state": {"method": "r²SCAN+rVV10", "program": "dft", "energy_above_hull_meV_per_atom": 32, "magnetic_order": "none"}, "run_times": {"this_property": ["r²SCAN+rVV10 single point with band energies, 6 runs (12 atoms, 60 k-points): from 12 s (bands at 48 k-points) to 29 s (bands at 255 k-points) on 16 vCPUs (AMD EPYC), summing to 2.1 min.", "BoltzTraP2, band interpolation and Boltzmann transport (12 atoms, 4 bands, 655 irreducible k-points): 22 s on 4 vCPUs (AMD EPYC).", "Together these used 35 vCPU-minutes."]}}